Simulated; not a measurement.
{"subject": "Segregation of H to the coincidence interface of Rh(111) with Ti(0001)", "series": ["Guests at the coincidence interface of Rh(111) with Ti(0001), in which the guest changes", "H at the interfaces of Rh (fcc), in which the other material or the faces that meet changes"], "method": "Plane-wave PAW r²SCAN, at a cutoff of 510 eV, with no spin–orbit coupling, zero-point energy or entropy. The periodic cell has 148 sites and one guest for every 1.00 nm² of the interface, 10.7 Å from its images. Its size is fixed, and its second interface, whose atoms are held, is 13.2 Å away across the Rh. The learned potential PET-MAD proposed forms at the interface from 72 starts. r²SCAN relaxed 7 of those forms, mostly the likeliest to be lowest. The perfect crystal, in a cell of 108 sites, was searched likewise. The starts had the guest both on sites and in holes, and an atom that it replaces goes to the perfect crystal. A guest beside a vacancy wasn't tried, and a large one may lie lower there. Nor was it tried on the sites of the Ti or inside that, where it may lie lower. Relaxations ran to 0.015 eV/Å, looser than the program's default, on 4 k-points with a Gaussian smearing of 0.25 eV. Each energy is a single point on 25 k-points, at a smearing of 0.15 eV, with a search for lower electronic states, extrapolated to no smearing. In those the program solves a few k-points and interpolates to the rest, which isn't its default, and the search's trials take a coarser mesh. The other cells' meshes are about as dense. The other methods are such single points on r²SCAN's lowest structures, scaled to their own volume of Rh: PBEsol (480 eV, lengths × 0.9943) and RPBE (480 eV, lengths × 1.0142). Neighbours are an element's atoms up to 1.25 times as far as its nearest. A Bader charge is left out where the program warned that the basins are ill-defined. A segregation energy is a form's energy less that of the guest's lowest form in the perfect crystal, so a negative one means that the interface binds it. Whether the guest would dissolve or precipitate isn't tested.", "known_errors": "In our tests on 6 cases at interfaces, twice the area moved the lowest segregation energy by 0.04 eV on average (8% of the mean size, and at most 0.11 eV), and the change in the work of separation by 0.07 eV on average (8% of the mean size, and at most 0.18 eV). Harder searches on other potentials found a form over 0.05 eV lower, in the bulk or at the interface, in none of 20 random cases, and on the faces in 4 of 20. None of those tests had a compound wire or SiO2. ", "lab_check": "Too few measurements could be compared to pass or fail our segregation energies at interfaces. Against the only one, a loosely measured enthalpy at Al's interface with Al₂O₃, r²SCAN bound the guest too weakly, by 57% of the measured size.", "clean_interface": {"method": "r²SCAN", "surface_cells_of_wire_and_partner": [16, 13], "angle_between_their_shortest_lattice_vectors_deg": 13.9, "wire_strain_percent": 0, "partner_principal_strains_percent": [1.6, 1.6], "wire_thickness_A": 13.2, "partner_thickness_A": 9.0, "wire_atoms_in_a_full_layer": 16, "wire_atoms_added_at_the_interface": 0, "wires_outer_layers": [{"atoms": 16, "spacing_from_the_partners_first_layer_A": 2.08}], "pairs_across_the_interface": {"Rh-Ti": {"shortest_A": 2.28, "within_3.62_A": {"pairs_per_nm2": 54.0, "mean_A": 2.86}}}, "work_of_separation_J_m2": 5.47, "work_of_parting_one_layer_within_the_wire_J_m2": 3.25, "found_by": "learned potentials' searches over translations and the number of the wire's atoms, with the lowest forms relaxed in r²SCAN. The orientation and termination were chosen, and the interface was kept sharp."}, "in_the_perfect_crystal": [{"form": "interstitial", "r²SCAN": {"nearest_site_of_the_clean_cell_A": 1.9, "guest_to_neighbours_A": {"Rh": [1.94, 1.94, 1.94, 1.94, 1.94, 1.94]}, "guest_Voronoi_volume_A3": 7.3, "largest_move_of_the_host_A": 0.04, "guest_Bader_charge_e": -0.1, "guest_Hirshfeld_moment_muB": 0.0}, "PBEsol": {"guest_Hirshfeld_moment_muB": 0.0}, "RPBE": {"guest_Hirshfeld_moment_muB": 0.0}}, {"form": "interstitial", "r²SCAN": {"nearest_site_of_the_clean_cell_A": 1.64, "guest_to_neighbours_A": {"Rh": [1.74, 1.74, 1.74, 1.74]}, "guest_Voronoi_volume_A3": 8.3, "largest_move_of_the_host_A": 0.1, "guest_Bader_charge_e": -0.18, "guest_Hirshfeld_moment_muB": 0.0, "above_the_lowest_eV": 0.24}}], "at_the_interface": [{"form": "interstitial, 1.5 Å from the plane, towards the Ti", "such_places_per_nm2": 1.0, "r²SCAN": {"nearest_site_of_the_clean_cell_A": 1.8, "guest_to_neighbours_A": {"Ti": [1.85, 1.9, 1.9, 1.9]}, "guest_Voronoi_volume_A3": 10.4, "largest_move_of_the_host_A": 0.06, "guest_Hirshfeld_moment_muB": 0.0, "segregation_energy_eV": -1.03}, "PBEsol": {"guest_Hirshfeld_moment_muB": 0.0}, "RPBE": {"guest_Hirshfeld_moment_muB": 0.0}}, {"form": "interstitial, 1.6 Å from the plane, towards the Ti", "such_places_per_nm2": 3.0, "r²SCAN": {"nearest_site_of_the_clean_cell_A": 1.72, "guest_to_neighbours_A": {"Ti": [1.83, 1.85, 1.85, 1.86]}, "guest_Voronoi_volume_A3": 9.8, "largest_move_of_the_host_A": 0.11, "guest_Hirshfeld_moment_muB": 0.0, "segregation_energy_eV": -0.92}}, {"form": "interstitial, 1.5 Å from the plane, towards the Ti", "such_places_per_nm2": 3.0, "r²SCAN": {"nearest_site_of_the_clean_cell_A": 1.76, "guest_to_neighbours_A": {"Ti": [1.84, 1.86, 1.86, 1.88]}, "guest_Voronoi_volume_A3": 10.0, "largest_move_of_the_host_A": 0.1, "guest_Hirshfeld_moment_muB": 0.0, "segregation_energy_eV": -0.91}}, {"form": "interstitial, 1.6 Å from the plane, towards the Ti", "such_places_per_nm2": 3.0, "r²SCAN": {"nearest_site_of_the_clean_cell_A": 1.75, "guest_to_neighbours_A": {"Ti": [1.83, 1.83, 1.87, 1.87]}, "guest_Voronoi_volume_A3": 9.8, "largest_move_of_the_host_A": 0.09, "guest_Hirshfeld_moment_muB": 0.0, "segregation_energy_eV": -0.84}}, {"form": "interstitial, 1.6 Å from the plane, towards the Ti", "such_places_per_nm2": 3.0, "r²SCAN": {"nearest_site_of_the_clean_cell_A": 1.73, "guest_to_neighbours_A": {"Ti": [1.82, 1.84, 1.85, 1.86]}, "guest_Voronoi_volume_A3": 9.7, "largest_move_of_the_host_A": 0.1, "guest_Hirshfeld_moment_muB": 0.0, "segregation_energy_eV": -0.79}}, {"form": "interstitial, 0.6 Å from the plane, towards the Ti", "such_places_per_nm2": 1.0, "r²SCAN": {"nearest_site_of_the_clean_cell_A": 1.54, "guest_to_neighbours_A": {"Rh": [1.67], "Ti": [1.84, 1.84, 1.85]}, "guest_Voronoi_volume_A3": 9.1, "largest_move_of_the_host_A": 0.13, "guest_Hirshfeld_moment_muB": 0.0, "segregation_energy_eV": -0.16}}], "lowest_form": {"segregation_energy_eV": {"r²SCAN": -1.03, "PBEsol": -0.88, "RPBE": -0.88}, "agreement": "The methods agree on the sign. In r²SCAN, PBEsol and RPBE the interface binds the guest. They span 0.15 eV, or 15% of the largest."}, "cohesion": {"method": "The cell is parted between its two materials by 13 Å of vacuum, with a dipole correction, and relaxed. The change in the work of separation is the guest's energy on the faces less that in its lowest form at the interface (Rice and Wang's measure), so a positive one strengthens it and a negative one embrittles it. This is ideal brittle parting, with no plasticity, and it matters only as far as the guest gathers there. r²SCAN relaxed 4 of the potential's forms on the faces. The two materials stay joined at the cell's second interface.", "lab_check": "This sort missed its lab check, of the sign of a guest's effect on adhesion. With the guest in the lowest form that counted on either face, r²SCAN (in some cases r²SCAN+rVV10) had the right sign in 12 of 13 cases where it lowers a measured adhesion, and in 6 of 11 where it raises one (3 of 11 before we found values on oxides' faces unsound, and stopped counting them). With the guest kept on the wire's face those were 9 of 13 and 9 of 11. Most of the measurements are loose, and a bare face can be far more reactive than a real one.", "doubts": ["Some of these results are doubtful; see the notes after them."], "with_the_guest_on_the_face_of_the_wire": {"form": "added, 1.0 Å beyond the outermost plane of the face of Rh", "r²SCAN": {"guest_to_neighbours_A": {"Rh": [1.84, 1.84, 1.85]}, "largest_move_of_the_host_A": 0.04, "guest_Bader_charge_e": -0.19, "guest_Hirshfeld_moment_muB": 0.0, "change_in_work_function_eV": 0.02, "segregation_energy_eV": -0.87}, "PBEsol": {"guest_Hirshfeld_moment_muB": 0.0}, "RPBE": {"guest_Hirshfeld_moment_muB": 0.0}, "change_in_work_of_separation_eV_per_guest": {"r²SCAN": 0.16, "PBEsol": 0.07, "RPBE": 0.12}, "at_this_coverage": {"r²SCAN": {"J_m2": 0.03, "percent_of_the_clean_work": 0.5}}, "agreement": "The methods agree on the sign. In r²SCAN, PBEsol and RPBE it raises the work of this parting, which isn't the easiest. They span 0.09 eV, or 56% of the largest."}, "with_the_guest_on_the_face_of_the_other_material": {"form": "added, 1.1 Å beyond the outermost plane of the face of Ti", "r²SCAN": {"guest_to_neighbours_A": {"Ti": [1.98, 1.98, 1.98]}, "largest_move_of_the_host_A": 0.06, "guest_Hirshfeld_moment_muB": 0.05, "change_in_work_function_eV": 0.02, "segregation_energy_eV": -1.45}, "PBEsol": {"guest_Hirshfeld_moment_muB": 0.02}, "RPBE": {"guest_Hirshfeld_moment_muB": 0.04}, "change_in_work_of_separation_eV_per_guest": {"r²SCAN": -0.42, "PBEsol": -0.38, "RPBE": -0.46}, "at_this_coverage": {"r²SCAN": {"J_m2": -0.07, "percent_of_the_clean_work": -1.2}}, "agreement": "The methods agree on the sign. In r²SCAN, PBEsol and RPBE it lowers the work of separation of the interface. They span 0.08 eV, or 17% of the largest."}, "notes_on_the_results": {"doubts": ["In r²SCAN, PBEsol and RPBE, on the faces, the cell without the guest is magnetic, and the guest can change its moments.", "The clean Rh parts more easily within itself, so this isn't where the joint would break, and its own atoms may also gain by staying on the other face."]}}, "structure": {"about": "The lowest form at the interface, relaxed in r²SCAN, in Å, from the guest outwards. The interface is normal to z.", "cell": [[10.749, 0.0, 0.0], [-5.375, 9.309, 0.0], [-5.375, 3.103, 22.149]], "atoms": "H 0.00 0.00 0.00; Ti 0.00 0.00 1.85; Ti -0.58 1.75 -0.46; Ti -1.23 -1.38 -0.46; Ti 1.81 -0.37 -0.46; Rh 1.27 -0.85 -2.62; Rh -1.38 -0.68 -2.62; Rh 0.09 1.53 -2.62; Ti -3.31 0.84 -0.44; Ti 0.92 -3.30 -0.44; Ti 2.40 2.45 -0.44; Ti 0.81 2.85 1.83; Ti -2.87 -0.73 1.83; Ti 2.07 -2.13 1.83; Ti -2.11 2.20 1.86; Ti -0.85 -2.93 1.86; Ti 2.96 0.73 1.86; Rh 2.74 1.47 -2.53; Rh -0.10 -3.11 -2.53; Rh -2.65 1.64 -2.53; Ti -0.45 1.69 4.14; Ti 1.69 -0.46 4.14; Ti -1.24 -1.23 4.14; Ti -4.11 -1.99 -0.42; Ti 0.34 4.56 -0.42; Ti 3.78 -2.57 -0.42; Ti -2.08 -4.16 -0.45; Ti -2.56 3.88 -0.45; Ti 4.64 0.27 -0.45; Rh 3.95 -0.85 -2.48; Rh -1.25 3.85 -2.48; Rh -2.71 -3.00 -2.48; Rh 2.64 -3.18 -2.49; Rh 1.43 3.88 -2.49; Rh -4.08 -0.70 -2.49; Rh 0.00 0.00 -4.84; Ti 2.42 2.37 4.16; Ti -3.26 0.91 4.16; Ti 0.84 -3.29 4.16; Ti -4.93 1.42 1.88; Ti 4.98 -1.41 1.84; Rh 2.68 -0.04 -4.80; Rh -1.31 2.34 -4.80; Rh -1.37 -2.30 -4.80; Rh 1.38 2.34 -4.81; Rh 1.34 -2.37 -4.81; Rh -2.72 0.02 -4.81; Rh -5.36 1.58 -2.48; Rh -4.07 3.88 -2.48; Ti 0.39 4.51 4.19; Ti 3.71 -2.60 4.19; Ti -4.11 -1.92 4.19; Ti -2.52 3.83 4.19; Ti -5.37 3.10 -0.37; Ti 4.11 -4.29 1.84; Ti -4.14 4.33 1.88; Ti 0.00 0.00 6.39; Rh 4.03 2.31 -4.77; Rh -0.02 -4.66 -4.77; Rh -4.03 2.34 -4.77; Rh 4.03 -2.35 -4.77; Rh 5.37 -3.10 -2.46; Ti 0.75 2.83 6.47; Ti 2.07 -2.07 6.47; Ti -2.83 -0.77 6.47; Ti 2.98 0.65 6.45; Ti -2.06 2.26 6.45; Ti -0.93 -2.91 6.45; Rh 1.35 0.77 -6.99; Rh -1.35 0.78 -6.99; Rh -0.01 -1.56 -6.99; Rh 5.35 -0.01 -4.77; Rh 2.71 -4.67 -4.77; Ti -6.18 0.26 4.19; Ti -5.38 3.10 4.22; Rh 0.01 3.11 -6.98; Rh 2.68 -1.57 -6.98; Rh -2.70 -1.54 -6.98; Rh 4.03 0.77 -6.97; Rh -2.69 3.10 -6.97; Rh -1.35 -3.88 -6.97; Rh 2.70 3.11 -6.97; Rh 1.34 -3.90 -6.97; Rh -4.05 0.78 -6.97; Ti -7.05 3.55 1.88; Rh -6.70 3.85 -2.48; Ti 7.04 -3.61 1.84; Ti -4.81 1.40 6.46; Ti -1.27 5.09 6.44; Ti 5.05 -1.45 6.44; Ti -3.78 -3.65 6.44; Rh 6.70 -2.32 -4.77; Rh 5.39 -4.65 -4.77; Rh -0.02 1.52 8.50; Rh 1.32 -0.75 8.50; Rh -1.31 -0.77 8.50; Ti -4.19 4.44 6.46; Rh 5.36 -1.55 -6.97; Rh 4.03 -3.89 -6.97; Rh 2.63 1.63 8.54; Rh -2.73 1.46 8.54; Rh 0.10 -3.09 8.54; Rh 0.00 1.56 -9.15; Rh 1.35 -0.79 -9.15; Rh -1.36 -0.78 -9.15; Rh -5.38 3.10 -6.98; Rh -1.30 3.79 8.50; Rh 3.93 -0.78 8.50; Rh -2.64 -3.02 8.50; Rh 1.42 3.95 8.50; Rh 2.71 -3.21 8.50; Rh -4.13 -0.75 8.50; Rh 2.70 1.54 -9.16; Rh -2.69 1.57 -9.16; Rh -0.02 -3.11 -9.16; Ti -7.43 5.21 4.19; Rh 2.68 -3.10 -9.16; Rh 4.04 -0.79 -9.16; Ti -7.13 3.45 6.46; Rh -4.00 3.77 8.63; Rh -5.48 1.58 8.63; Rh 6.72 -3.87 -6.97; Rh 8.06 -4.63 -4.77; Rh 5.37 -3.11 8.48; Rh 1.34 -5.42 -9.17; Rh 5.38 1.55 -9.16; Rh 1.34 0.79 10.79; Rh 0.01 -1.55 10.79; Rh -1.35 0.76 10.79; Rh 5.37 -3.10 -9.16; Rh 2.69 -1.58 10.79; Rh 0.02 3.11 10.79; Rh -2.71 -1.54 10.79; Rh 4.03 -5.42 -9.16; Rh 6.72 -0.77 -9.16; Rh -2.66 3.08 10.82; Rh -4.07 0.76 10.82; Rh -6.65 3.95 8.63; Rh -1.33 5.42 10.79; Rh -5.40 -1.56 10.79; Rh -5.38 3.10 10.86; Rh 8.05 -3.11 -9.16; Rh 6.72 -5.43 -9.16; Rh -4.00 5.40 10.82; Rh -6.76 0.76 10.82; Rh -8.05 3.14 10.82; Rh -6.71 5.47 10.82; Rh 9.40 -5.44 -9.16; Rh -9.41 5.45 10.79"}, "run_times": ["relaxations with the learned potential PET-MAD, which propose the guest's sites, 3 runs (108 to 148 atoms): 84 to 335 s each on 16 vCPUs (AMD EPYC).", "r²SCAN relaxation, 4 runs (108 to 109 atoms): 135 to 240 s each on 8 vCPUs (AMD EPYC).", "r²SCAN single point, with a search for lower electronic states, in the DFT code, 9 runs (108 to 149 atoms): 35 to 111 s each on one H200.", "r²SCAN single point, with a search for lower electronic states, in the DFT code (109 atoms): 37 s on one H100.", "PBEsol stresses of the perfect crystal, for its lattice, in the DFT code (1 atoms): 6 s on 16 vCPUs (AMD EPYC).", "PBEsol single point, with a search for lower electronic states, in the DFT code, 2 runs (108 to 109 atoms): 25 to 26 s each on one H100.", "RPBE stresses of the perfect crystal, for its lattice, in the DFT code (1 atoms): 5 s on 16 vCPUs (AMD EPYC).", "RPBE single point, with a search for lower electronic states, in the DFT code, 8 runs (108 to 149 atoms): 22 to 67 s each on one H200.", "r²SCAN relaxation, 9 runs (148 to 149 atoms): 177 to 338 s each on 16 vCPUs (AMD EPYC).", "r²SCAN single point, with a search for lower electronic states, in the DFT code, in which at least one calculation stopped for want of memory, 3 runs (148 to 149 atoms): 1,654 to 1,719 s each on 16 vCPUs (AMD EPYC).", "r²SCAN single point, with a search for lower electronic states, in the DFT code, 4 runs (149 atoms): 1,265 to 1,793 s each on 16 vCPUs (AMD EPYC, Intel Xeon).", "PBEsol single point, with a search for lower electronic states, in the DFT code, 6 runs (148 to 149 atoms): 44 to 60 s each on one H200.", "r²SCAN relaxation, in which at least one calculation stopped for want of memory: 1,367 s on 16 vCPUs (AMD EPYC).", "r²SCAN relaxation, 6 runs (148 to 149 atoms): 34 to 44 s each on one H200."]}